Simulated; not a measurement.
{"formula": "K2LiMnP2", "space_group": "Ibam", "property": "band gap", "method": {"name": "HSE06, without phonons or spin–orbit coupling", "program": "dft", "known_error": "In our tests HSE06 and r²SCAN disagreed on which magnets are half-metals, as on Co₂MnSi and Co₂FeSi, and we have no test of one spin's gap against measurement."}, "notes": ["The run keeps the crystal's symmetry, so it could miss a gap that needs orbitals or charges to order.", "HSE06 exaggerates a metal's splitting of the spins, and can make a half-metal of one that really has no such gap, or no moments.", "The remaining notes are on the crystal's structure and ground state.", "r²SCAN can give a metal moments that are too large, or that the real one lacks, and can choose the wrong order."], "caution": "The crystal's structure or ground state is in some doubt; see the notes after the results.", "structure": {"cell": {"a": 6.237, "b": 14.422, "c": 6.19}, "sites": [["K", "8j", 0.2279, 0.1739, 0], ["Li", "4a", 0, 0, 0.25], ["Mn", "4b", 0.5, 0, 0.25], ["P", "8j", 0.2244, 0.4148, 0]], "relaxed_in": "r²SCAN", "starting_structure": "a calculated one, made by putting other elements into a structure from the Materials Project or the Crystallography Open Database and relaxing it with the learned potential PET-OMat"}, "values": {"band_gap_eV": 0.0, "gap_of_one_spin_eV": 2.38}, "ground_state": {"method": "r²SCAN", "program": "dft", "energy_above_hull_meV_per_atom": 24, "band_gap_eV": 0.0, "magnetic_order": "ferromagnetic", "kind_of_order_is_decided_in_this_method": false}, "notes_on_the_results": {"notes": ["It is a half-metal in HSE06: the minority spin has a gap of 2.38 eV, with the Fermi level about 0.7 eV above the gap's lower edge.", "In r²SCAN it is a half-metal too.", "The remaining notes are on the crystal's structure and ground state.", "The magnetic order is undecided, since the lowest states are too close to rank with confidence."]}, "run_times": {"this_property": ["HSE06 single point with band energies (12 atoms, 64 k-points, bands at 11 k-points, spin-polarised): 46 s on 16 vCPUs (AMD EPYC).", "HSE06 single point (12 atoms, 64 k-points, spin-polarised): 79 s on 16 vCPUs (Intel Xeon).", "Together these used 33 vCPU-minutes."]}}